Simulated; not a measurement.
{"formula": "Sc4MgRu5", "space_group": "P4/mmm", "property": "Mössbauer parameters", "of": {"nucleus": "99Ru"}, "method": {"name": "r²SCAN", "program": "dft", "known_error": "In our tests its isomer shifts missed 11 measured ones by 0.06 mm/s on average, of a range of 1.9."}, "notes": ["The parameters are for atoms at rest. Velocities are for the γ ray of 89.4 keV. The coupling is eQVzz, for the excited level's tabulated quadrupole moment Q of +231 mb (Stone, IAEA, INDC(NDS)-0833, 2021). A site's number counts its element's sites in the structure's order.", "The hyperfine field rests on the calculated magnetic order, leaves out its orbital and dipolar parts, which can be as large, and isn't given as a value. In our tests on two oxides, with parallel spins, it was 0.9 and 2.9 times the measured one.", "The isomer shift is against Ru metal, from the density at the nucleus by a straight line that is fitted to the measured shifts of 11 sites. Four of those are complex ions, which we calculated in salts of our own choice. We haven't compared this nucleus's calculated couplings with measured ones.", "The gradients are those of the magnetic state, whose order, uneven filling of the orbitals or slight distortion can give a site a gradient or an asymmetry that the structure's symmetry forbids."], "caution": "The crystal's structure or ground state is in some doubt; see the notes after the results.", "structure": {"cell": {"a": 3.19, "c": 15.773}, "sites": [["Sc", "2g", 0, 0, 0.1958], ["Sc", "2g", 0, 0, 0.3988], ["Mg", "1a", 0, 0, 0], ["Ru", "1d", 0.5, 0.5, 0.5], ["Ru", "2h", 0.5, 0.5, 0.0977], ["Ru", "2h", 0.5, 0.5, 0.2976]], "relaxed_in": "r²SCAN", "starting_structure": "a calculated one from the Alexandria database"}, "values": {"sites": {"Ru1": {"isomer_shift_mm_per_s": -0.12, "quadrupole_coupling_mm_per_s": -0.05, "Vzz_1e21_V_per_m2": -0.59, "asymmetry": 0, "Vzz_axis": "along c", "contact_hyperfine_field_T": null}, "Ru2": {"isomer_shift_mm_per_s": -0.27, "quadrupole_coupling_mm_per_s": 0.14, "Vzz_1e21_V_per_m2": 1.84, "asymmetry": 0, "Vzz_axis": "along c", "contact_hyperfine_field_T": null}, "Ru3": {"isomer_shift_mm_per_s": -0.12, "quadrupole_coupling_mm_per_s": null, "contact_hyperfine_field_T": null}}, "mean_isomer_shift_mm_per_s": -0.18}, "ground_state": {"method": "r²SCAN", "program": "dft", "energy_above_hull_meV_per_atom": 82, "magnetic_order": "antiferromagnetic", "kind_of_order_is_decided_in_this_method": false}, "notes_on_the_results": {"notes": ["At Ru1 the calculation gives a contact hyperfine field of zero.", "At Ru2 the calculation gives a contact hyperfine field of size 3.3 T.", "At Ru3 the calculation gives a quadrupole coupling eQVzz of 0.00 mm/s, from Vzz = −0.062 along c and η = 0 (a coarser mesh of k-points changes it by 0.01 mm/s), with Vzz in 10²¹ V/m². The mesh changes the quadrupole coupling by more than its size, so it isn't given as a value.", "At Ru3 the calculation gives a contact hyperfine field of size 0.1 T.", "By Löwdin's projections, Ru1's d orbitals hold 7.61 electrons, and dxy + dx²−y² − (dxz + dyz)/2 − dz² is +0.02, with z along the axis of Vzz; Ru2's d orbitals hold 7.76 electrons, and dxy + dx²−y² − (dxz + dyz)/2 − dz² is +0.02, with z along the axis of Vzz; Ru3's d orbitals hold 7.61 electrons, and dxy + dx²−y² − (dxz + dyz)/2 − dz² is +0.02, with z along the axis of Vzz. These counts move charge from anions to cations, so they compare only between sites with like neighbours, and to about 0.03 electron. A positive imbalance makes Vzz more positive, but uneven p orbitals, which aren't counted, often outweigh it.", "The remaining notes are on the crystal's structure and ground state.", "The magnetic order is undecided, since the lowest states are too close to rank with confidence. DFT often gives a metal weak moments that the real one lacks, so this one's may not be real."]}, "run_times": {"this_property": ["r²SCAN single point with electric field gradients, 2 runs (20 atoms, spin-polarised): 68 s (288 k-points) and 1.9 min (578 k-points) on 16 vCPUs (Intel Xeon).", "r²SCAN single point (20 atoms, 288 k-points, spin-polarised): 72 s on 16 vCPUs (Intel Xeon).", "Together these used 67 vCPU-minutes."]}}